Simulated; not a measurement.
{"formula": "Ba5Se4S", "space_group": "Immm", "property": "spin–orbit splittings at the band edges", "method": {"name": "r²SCAN with spin–orbit coupling", "program": "dft", "known_error": "In our tests on 11 semiconductors with no atom heavier than tellurium, r²SCAN's split-off energies were typically 5% under the measured ones (in Carrier and Wei, arXiv:cond-mat/0403409), while its gaps are usually too narrow, and its spin splittings have had only one test against measurement (Sakano et al., arXiv:1205.3005)."}, "notes": ["The bands, and so the gap, were made self-consistent with spin–orbit coupling, with no atom moved.", "The crystal has an inversion, which with time reversal keeps every level twofold, so no band's spins are split.", "Coordinates of k are in the reciprocal axes of the conventional cell.", "The remaining notes are on the crystal's structure and ground state.", "The gap in r²SCAN+rVV10 is typically 20 to 30% too narrow, by our tests."], "values": {"r²SCAN_gap_without_the_coupling_eV": 2.37, "r²SCAN_gap_with_the_coupling_eV": 2.25, "valence_top_at": "Γ", "conduction_bottom_at": "zone-boundary point k = (0.5, 0, 0.5)", "valence_spin_splitting_meV": 0, "valence_spin_splitting_coefficient_α_eV_Å": 0, "conduction_spin_splitting_meV": 0, "conduction_spin_splitting_coefficient_α_eV_Å": 0}, "structure": {"cell": {"a": 4.64, "b": 6.57, "c": 23.216}, "sites": [["Ba", "2a", 0, 0, 0], ["Ba", "4i", 0, 0, 0.2007], ["Ba", "4i", 0, 0, 0.4036], ["Se", "4j", 0.5, 0, 0.0996], ["Se", "4j", 0.5, 0, 0.3016], ["S", "2d", 0.5, 0, 0.5]], "relaxed_in": "r²SCAN+rVV10", "starting_structure": "a calculated one from the Alexandria database"}, "ground_state": {"method": "r²SCAN+rVV10", "program": "dft", "energy_above_hull_meV_per_atom": 4, "magnetic_order": "none"}, "notes_on_the_results": {"notes": ["Without the coupling, the valence edge at Γ has three levels within 21 meV. With it, the second pair of levels there lies 16 meV lower than the first, and the third 378 meV lower. The closest fit to one threefold level has a split-off energy of 369 meV. That doesn't count as a value, since without the coupling another level lies 319 meV lower, and the coupling here may be strong enough to mingle the two.", "Without the coupling, the conduction edge isn't a threefold level that lies clear of the other bands, so it gets no split-off energy."]}, "run_times": {"this_property": ["r²SCAN single point, 2 runs (10 atoms): 9 s (25 k-points) and 16 s (120 k-points) on 4 vCPUs (AMD EPYC).", "r²SCAN single point with band energies, 2 runs (10 atoms, 25 k-points): 10 s (bands at 13 k-points) and 20 s (bands at 59 k-points) on 4 vCPUs (AMD EPYC).", "r²SCAN+SOC single point with band energies (10 atoms, 25 k-points, with a search for the band edges over many further k-points): 22 s on 16 vCPUs (AMD EPYC).", "Together these used 9.5 vCPU-minutes."]}}